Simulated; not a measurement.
{"formula": "TlBi3F10", "space_group": "Fm-3m", "property": "refractive index and optical absorption", "method": {"name": "r²SCAN with spin–orbit coupling, by independent particles, with the shift that would give HSE06's gap without the coupling, and without excitons, local fields or phonons", "program": "dft", "known_error": "In our tests it missed 15 measured gaps of compounds of Tl, Pb or Bi by 0.4 eV on average, mostly too low, and eight refractive indices were 4% too high."}, "notes": ["Each transition is smeared by 0.1 eV, which limits how well an onset is placed.", "In our tests on five halides of Tl or Pb, HSE06's gap with the coupling was 0.4 to 1.0 eV narrower than the measured one.", "The remaining notes are on the crystal's structure and ground state.", "Without spin–orbit coupling, the gap in r²SCAN of a compound of Pb, Bi or Po can be far wider than the real one, as it is in PbTe and Bi₂Te₃.", "With spin–orbit coupling a gap in r²SCAN is usually too narrow, so it needn't be nearer the real one than the gap without."], "values": {"refractive_index_at_long_wavelengths": 1.87, "electronic_permittivity": 3.49, "refractive_index_at_589_nm": 1.91, "abbe_number": 27, "onset_of_direct_absorption_at_1_per_μm_eV": 4.91, "onset_above_band_gap_eV": 0.02, "onset_of_direct_absorption_at_10_per_μm_eV": 5.0, "direct_absorption_at_589_nm_per_μm": 0, "efficiency_of_an_ideal_solar_cell_0.5_μm_thick_by_direct_absorption_percent": 0.0}, "structure": {"cell": {"a": 12.036}, "sites": [["Tl", "8c", 0.25, 0.25, 0.25], ["Bi", "24e", 0.2588, 0, 0], ["F", "32f", 0.3862, 0.3862, 0.3862], ["F", "48h", 0, 0.1639, 0.1639]], "relaxed_in": "r²SCAN", "starting_structure": "a calculated one from the Materials Project"}, "ground_state": {"method": "r²SCAN", "program": "dft", "energy_above_hull_meV_per_atom": 0, "magnetic_order": "none"}, "notes_on_the_results": {"notes": ["Every transition is moved up by 0.79 eV, which without the coupling would make the least direct gap 5.83 eV, as in HSE06. The coupling narrows r²SCAN's least direct gap by 0.92 eV, to 4.12 eV, which the shift makes 4.91 eV. It narrows r²SCAN's band gap by 0.88 eV, and the same change turns the 5.76 eV in HSE06 into 4.89 eV.", "Up to 12 eV, the mean ε₂, smoothed by 0.1 eV, has 6 peaks, of which the lowest in energy and the most prominent are 3.8 at 5.5 eV, 3.8 at 7.0 eV, 5.4 at 8.3 eV and 4.4 at 9.0 eV.", "Without the coupling, by the same functional and shift, absorption would reach 1 per μm at 5.83 eV, which is 0.07 eV above its band gap of 5.76 eV; the index at 589 nm would be 1.86; the Abbe number would be 35.7; a film's efficiency would be 0.0%."]}, "run_times": {"this_property": ["r²SCAN single point, 2 runs (28 atoms): 11 s (3×3×3 k-mesh) and 21 s (5×5×5 k-mesh) on 4 vCPUs (Intel Xeon).", "HSE06 single point with band energies (28 atoms, 16 k-points, bands at 4 k-points): 36 s on 16 vCPUs (Intel Xeon).", "r²SCAN+SOC single point with band energies (28 atoms, 3×3×3 k-mesh, with a search for the band edges over many further k-points): 14 s on 16 vCPUs (Intel Xeon).", "r²SCAN+SOC single point with independent-particle optics (28 atoms, 4×4×4 k-mesh, 20×20×20 k-mesh for the optics, 436 bands): 41 min on 16 vCPUs (Intel Xeon).", "r²SCAN single point with independent-particle optics (28 atoms, 4×4×4 k-mesh, 20×20×20 k-mesh for the optics, 218 bands): 5.3 min on 16 vCPUs (Intel Xeon).", "r²SCAN single point with independent-particle optics (28 atoms, 4×4×4 k-mesh, 218 bands, k·p interpolation between the k-points): 1.8 min on 4 vCPUs (Intel Xeon).", "Together these used 13 vCPU-hours."]}}